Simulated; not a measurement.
{"material": "amorphous SiO₂/largely crystalline HfO₂ with an oxide layer of 75% Ti and 25% In", "family": "dipole layers between amorphous silica and largely crystalline hafnia", "design": {"dopant": "In", "codopant": "Ti", "share": 75}, "added_cations_1e14_per_cm2": {"In": 1.81, "Ti": 5.44}, "method": "Learned potentials made this structure. NEP89 quenched the two films, and PET-MAD relaxed them, and then, with every mass set to 25 u, melted the middle of the stack at 5000 K, held it at 3200 K for 4.5 ps, cooled it to 1400 K in 9 ps and then to 100 K, and relaxed it. r²SCAN at 500 eV (PAW, Γ point, dipole correction) then relaxed it for up to 12 steps, towards 0.12 eV/Å. Atoms tagged 0 stayed where the potentials put them, and those tagged 2 moved as one body. The undoped stacks' and crystalline oxides' values were calculated beforehand in the DFT code, with the same PAW files. A threshold shift is the vacuum step of a blank, which is the same stack with a layer of HfO₂, less this stack's.", "check_against_measurements": "This method missed its check: for six elements, differences between mean shifts were 0.32 V off, where 0.25 was allowed and predicting no change gives 0.44. That supports a large change's direction, and not its size. The other quantities are unchecked. No measured shift was compared for In. Measured with Ti alone, in other stacks: about +0.25 V for 1 nm of its oxide (Maeng et al., Applied Physics Letters 96, 082905, 2010).", "limits": "There is no silicon channel, gate metal or fixed charge, and the layer was put at the interface by hand. The potentials have no explicit long-range electrostatics. PET-MAD's energies favour large dipoles more than r²SCAN's do, so it probably exaggerates differences between layers. The slab's free faces can set its gap. The melt's height is fixed by an assumed volume for each oxide, which the added thickness mostly repeats.", "note": "This is one small glass. Its step scatters from glass to glass by 0.6 to 1.2 V, depending on the layer, so only the mean of many is a prediction. A state's shares are as the DFT code divides it among the atoms, and another division would give other shares.", "zero_of_the_shifts": "The blank only adds HfO₂ to HfO₂, which should shift nothing, yet its vacuum step lies 0.26 ± 0.05 V from that of the stack with no layer, for an unknown cause. So the zero of these shifts is unsure by about that much, and those from the blank were mostly more negative than the measured ones. This layer's mean shift is negative from the blank and positive from the stack with no layer, so the calculation doesn't show which way it moves a threshold.", "threshold_shift_of_all_cells_V": {"mean": -0.133, "standard_error": 0.06, "cells": 127, "mean_from_the_stack_with_no_layer": 0.128}, "r2SCAN": {"vacuum_step_hafnia_less_silica_eV": -1.768, "slab_gap_eV": 2.955, "highest_filled_state_shares": {"O": 0.95, "Si": 0.0, "Hf": 0.04, "In": 0.0, "Ti": 0.0}, "lowest_empty_state_shares": {"O": 0.41, "Si": 0.02, "Hf": 0.04, "In": 0.43, "Ti": 0.1}, "threshold_shift_V": 0.108, "largest_force_left_eV_per_angstrom": 0.092, "dopants": {"In": {"effective_coordination_number": 4.36, "oxygen_bond_angstrom": 2.111, "share_of_its_oxygens_on_Si": 0.67, "share_of_its_oxygens_on_Hf": 0.56}, "Ti": {"effective_coordination_number": 4.39, "oxygen_bond_angstrom": 1.873, "share_of_its_oxygens_on_Si": 0.26, "share_of_its_oxygens_on_Hf": 0.58}}, "Si_O_Si_bridges": 41, "oxygens_on_one_Si": 14, "O_O_bonds": 0}, "structure_from_the_learned_potentials": {"cell_angstrom": [10.5, 10.5, 29.0], "elements": "O O O O O O Si O O O O Si O Si O O O O O O Si Si O O O Si O O Si Si O O Si O O O Si Si O O O Si O Si O Si O O O O O Si Si Si O O Si Si O Si O Si O Si O O O Si O O O Si O Hf Hf O O Hf O Hf Hf O O Hf O O Hf O O O O O Hf Hf Hf O O O O O O Hf O Hf O O O Hf O Hf O Hf Hf Hf O O Hf O O O O O O Hf O O O O O O O O Hf O O O Hf Hf O O Hf Hf O O O O O O In O O O O In Ti O O O Ti Ti O Ti O O O Ti Ti", "tags": "01110010100100101010101110010100001011001011010001100111001001001101110112221122112222222111111122212222122211122111112121111222112112212122211111111111111111111111111", "positions_angstrom": [[5.513, 0.102, 5.538], [9.659, 0.726, 9.852], [8.61, 4.925, 17.488], [5.689, 6.76, 10.563], [1.048, 9.253, 6.302], [4.401, 6.578, 8.426], [4.354, 3.242, 9.625], [0.268, 1.223, 5.497], [3.038, 7.455, 16.355], [9.171, 1.807, 7.483], [7.974, 6.078, 5.369], [3.595, 1.966, 15.093], [6.774, 4.021, 6.347], [9.333, 6.546, 8.111], [8.241, 0.213, 11.975], [2.059, 8.61, 8.615], [9.993, 8.951, 11.011], [5.366, 3.629, 8.429], [9.269, 6.749, 9.687], [2.837, 3.448, 8.989], [5.034, 7.703, 9.388], [8.251, 4.642, 6.148], [4.547, 4.382, 10.726], [7.576, 8.293, 11.216], [4.194, 0.495, 15.292], [6.03, 10.327, 8.552], [4.247, 4.987, 6.384], [6.485, 10.488, 10.084], [10.263, 1.562, 8.636], [2.389, 8.761, 10.166], [8.074, 7.434, 7.556], [4.642, 2.486, 6.13], [9.298, 1.867, 5.863], [9.106, 3.44, 5.426], [0.232, 0.644, 12.341], [2.879, 0.58, 6.037], [7.005, 9.795, 11.47], [1.97, 6.165, 11.762], [4.71, 0.629, 8.012], [7.489, 8.835, 5.442], [2.814, 0.625, 12.987], [4.408, 0.924, 6.422], [1.686, 7.552, 10.987], [1.755, 0.859, 11.824], [7.22, 0.104, 7.499], [4.96, 5.679, 11.532], [5.75, 8.758, 8.315], [9.016, 5.047, 7.537], [2.831, 7.26, 6.481], [1.858, 2.358, 11.225], [2.001, 10.24, 10.661], [1.318, 0.357, 6.418], [1.547, 7.996, 7.208], [1.591, 3.462, 10.059], [3.55, 6.234, 12.123], [1.504, 4.908, 10.838], [7.268, 7.373, 6.122], [4.265, 6.544, 6.804], [5.859, 9.934, 12.592], [5.257, 3.793, 6.816], [1.049, 0.831, 7.954], [7.571, 0.998, 16.663], [5.643, 7.14, 6.162], [7.098, 10.354, 5.887], [4.604, 1.869, 10.409], [4.005, 8.626, 10.254], [0.276, 7.023, 7.49], [9.68, 0.008, 11.294], [5.782, 5.139, 12.82], [0.261, 3.011, 9.254], [8.124, 0.929, 5.225], [9.066, 7.612, 11.037], [3.462, 2.101, 18.364], [0.413, 1.898, 23.344], [0.414, 7.153, 23.342], [5.666, 3.051, 23.766], [9.183, 9.813, 20.155], [5.29, 3.23, 18.055], [9.168, 8.303, 23.767], [9.165, 9.738, 22.239], [0.299, 0.483, 19.628], [7.425, 7.285, 19.216], [2.159, 8.301, 23.769], [7.413, 7.154, 23.348], [7.413, 0.649, 21.758], [3.913, 0.649, 21.756], [2.164, 4.487, 22.246], [5.664, 8.302, 23.775], [9.164, 5.86, 23.716], [5.537, 4.799, 20.003], [7.406, 3.129, 18.84], [0.066, 9.758, 17.936], [7.291, 8.656, 15.11], [1.172, 8.027, 17.3], [7.242, 1.179, 19.786], [4.174, 5.669, 15.06], [7.417, 3.375, 21.951], [3.914, 5.9, 21.761], [0.417, 5.892, 21.763], [4.816, 7.15, 18.329], [0.415, 3.366, 21.954], [3.913, 7.151, 23.347], [5.661, 0.611, 23.713], [2.163, 9.736, 22.237], [4.289, 2.649, 13.712], [0.414, 8.616, 21.944], [2.167, 5.859, 23.717], [5.665, 4.492, 22.242], [6.676, 6.628, 15.474], [4.026, 0.517, 19.58], [3.836, 9.872, 17.916], [5.663, 9.739, 22.243], [9.168, 4.489, 22.245], [7.35, 5.362, 19.24], [5.766, 10.09, 20.123], [9.226, 4.744, 20.026], [2.23, 3.375, 17.326], [7.696, 0.093, 18.07], [2.162, 3.048, 23.774], [5.439, 2.041, 19.766], [3.914, 3.374, 21.956], [0.632, 4.419, 18.164], [3.634, 4.686, 18.027], [3.782, 5.953, 19.57], [8.391, 8.376, 16.626], [9.163, 0.608, 23.711], [3.915, 8.622, 21.958], [0.413, 0.642, 21.759], [5.294, 8.524, 15.89], [9.301, 1.874, 19.826], [7.413, 5.901, 21.763], [2.007, 2.014, 15.595], [8.605, 8.647, 18.532], [9.164, 3.05, 23.771], [5.662, 5.86, 23.715], [7.468, 0.124, 15.338], [7.414, 1.905, 23.34], [0.534, 5.803, 19.629], [7.413, 8.623, 21.956], [2.162, 0.606, 23.71], [3.913, 1.901, 23.342], [9.456, 3.215, 18.309], [2.142, 10.266, 20.097], [2.189, 4.771, 20.218], [8.853, 8.208, 13.986], [4.153, 3.162, 16.084], [9.04, 5.415, 14.731], [1.35, 6.194, 13.303], [4.673, 1.067, 12.246], [0.618, 7.095, 15.612], [6.265, 1.867, 16.937], [9.057, 1.819, 16.643], [10.138, 7.278, 18.53], [0.487, 0.71, 16.343], [2.246, 6.137, 15.056], [6.133, 5.099, 17.381], [6.738, 3.822, 15.029], [1.767, 9.627, 16.033], [5.184, 4.277, 14.325], [9.9, 6.749, 13.952], [9.52, 6.557, 12.153], [3.711, 9.5, 16.234], [2.089, 7.053, 18.934], [1.787, 4.659, 15.752], [0.756, 1.911, 18.094], [4.989, 6.728, 16.612], [7.653, 5.152, 15.916]]}, "structure_after_r2SCAN": {"cell_angstrom": [10.5, 10.5, 29.0], "elements": "O O O O O O Si O O O O Si O Si O O O O O O Si Si O O O Si O O Si Si O O Si O O O Si Si O O O Si O Si O Si O O O O O Si Si Si O O Si Si O Si O Si O Si O O O Si O O O Si O Hf Hf O O Hf O Hf Hf O O Hf O O Hf O O O O O Hf Hf Hf O O O O O O Hf O Hf O O O Hf O Hf O Hf Hf Hf O O Hf O O O O O O Hf O O O O O O O O Hf O O O Hf Hf O O Hf Hf O O O O O O In O O O O In Ti O O O Ti Ti O Ti O O O Ti Ti", "tags": "01110010100100101010101110010100001011001011010001100111001001001101110112221122112222222111111122212222122211122111112121111222112112212122211111111111111111111111111", "positions_angstrom": [[5.513, 0.102, 5.538], [9.669, 0.739, 9.855], [8.858, 5.328, 17.449], [5.775, 6.782, 10.492], [1.048, 9.253, 6.302], [4.401, 6.578, 8.426], [4.36, 3.254, 9.628], [0.268, 1.223, 5.497], [3.294, 7.82, 16.263], [9.171, 1.807, 7.483], [7.974, 6.078, 5.369], [3.805, 2.321, 15.08], [6.774, 4.021, 6.347], [9.333, 6.546, 8.111], [8.29, 0.251, 11.97], [2.059, 8.61, 8.615], [10.026, 8.975, 10.97], [5.366, 3.629, 8.429], [9.259, 6.754, 9.692], [2.837, 3.448, 8.989], [5.048, 7.709, 9.366], [8.251, 4.642, 6.148], [4.589, 4.403, 10.718], [7.611, 8.323, 11.274], [4.432, 0.862, 15.24], [6.03, 10.327, 8.552], [4.247, 4.987, 6.384], [6.495, 10.48, 10.087], [10.263, 1.562, 8.636], [2.43, 8.794, 10.149], [8.074, 7.434, 7.556], [4.642, 2.486, 6.13], [9.298, 1.867, 5.863], [9.106, 3.44, 5.426], [0.309, 0.63, 12.333], [2.879, 0.58, 6.037], [7.046, 9.836, 11.479], [2.05, 6.208, 11.728], [4.71, 0.629, 8.012], [7.489, 8.835, 5.442], [2.904, 0.691, 12.968], [4.408, 0.924, 6.422], [1.727, 7.587, 10.968], [1.829, 0.883, 11.812], [7.22, 0.104, 7.499], [5.041, 5.717, 11.466], [5.75, 8.758, 8.315], [9.016, 5.047, 7.537], [2.831, 7.26, 6.481], [1.877, 2.391, 11.234], [2.06, 10.275, 10.64], [1.318, 0.357, 6.418], [1.547, 7.996, 7.208], [1.597, 3.479, 10.062], [3.637, 6.272, 12.074], [1.545, 4.934, 10.848], [7.268, 7.373, 6.122], [4.265, 6.544, 6.804], [5.942, 10.018, 12.646], [5.257, 3.793, 6.816], [1.049, 0.831, 7.954], [7.825, 1.401, 16.588], [5.643, 7.14, 6.162], [7.098, 10.354, 5.887], [4.631, 1.89, 10.422], [4.038, 8.626, 10.25], [0.276, 7.023, 7.49], [9.73, 0.027, 11.295], [5.937, 5.286, 12.735], [0.269, 3.014, 9.258], [8.124, 0.929, 5.225], [9.095, 7.644, 11.033], [3.717, 2.471, 18.307], [0.665, 2.339, 23.287], [0.665, 7.594, 23.285], [5.918, 3.492, 23.709], [9.423, 10.228, 20.092], [5.556, 3.619, 18.006], [9.419, 8.744, 23.71], [9.416, 10.179, 22.181], [0.546, 0.884, 19.565], [7.688, 7.69, 19.132], [2.41, 8.742, 23.711], [7.665, 7.595, 23.29], [7.665, 1.09, 21.701], [4.164, 1.09, 21.698], [2.415, 4.928, 22.188], [5.916, 8.743, 23.718], [9.416, 6.301, 23.659], [5.789, 5.223, 19.953], [7.657, 3.533, 18.8], [0.32, 10.154, 17.874], [7.54, 9.05, 15.006], [1.429, 8.408, 17.21], [7.509, 1.585, 19.725], [4.437, 6.025, 14.988], [7.669, 3.816, 21.894], [4.165, 6.341, 21.703], [0.668, 6.333, 21.706], [5.077, 7.526, 18.222], [0.667, 3.807, 21.896], [4.165, 7.592, 23.29], [5.912, 1.052, 23.655], [2.414, 10.177, 22.18], [4.432, 2.918, 13.651], [0.665, 9.057, 21.887], [2.418, 6.3, 23.66], [5.917, 4.932, 22.184], [6.965, 7.012, 15.433], [4.286, 0.903, 19.517], [4.107, 10.236, 17.863], [5.915, 10.18, 22.186], [9.419, 4.93, 22.187], [7.603, 5.776, 19.191], [6.029, 10.494, 20.063], [9.48, 5.167, 19.976], [2.474, 3.757, 17.318], [7.964, 0.507, 17.999], [2.413, 3.489, 23.716], [5.695, 2.436, 19.712], [4.166, 3.815, 21.899], [0.884, 4.814, 18.132], [3.892, 5.058, 17.994], [4.034, 6.357, 19.5], [8.62, 8.81, 16.548], [9.414, 1.049, 23.654], [4.166, 9.063, 21.901], [0.665, 1.083, 21.702], [5.545, 8.895, 15.786], [9.556, 2.284, 19.776], [7.664, 6.342, 21.706], [2.231, 2.396, 15.57], [8.861, 9.056, 18.448], [9.416, 3.491, 23.714], [5.913, 6.301, 23.658], [7.732, 0.519, 15.264], [7.666, 2.346, 23.283], [0.781, 6.226, 19.567], [7.664, 9.064, 21.899], [2.414, 1.047, 23.652], [4.164, 2.342, 23.284], [9.702, 3.618, 18.256], [2.392, 10.684, 20.042], [2.437, 5.201, 20.165], [9.099, 8.491, 13.92], [4.393, 3.531, 16.023], [9.318, 5.676, 14.764], [1.481, 6.352, 13.278], [4.767, 1.192, 12.306], [0.882, 7.463, 15.527], [6.515, 2.26, 16.879], [9.293, 2.243, 16.585], [10.396, 7.694, 18.458], [0.705, 1.093, 16.275], [2.495, 6.486, 14.977], [6.382, 5.47, 17.33], [6.95, 4.172, 14.988], [2.032, 10.014, 15.998], [5.373, 4.544, 14.302], [10.105, 6.998, 13.905], [9.588, 6.629, 12.17], [3.967, 9.856, 16.179], [2.349, 7.448, 18.85], [2.07, 5.041, 15.746], [1.003, 2.301, 18.048], [5.254, 7.105, 16.513], [7.877, 5.501, 15.881]]}, "run_times": ["melt and quench of 2 cells with the learned potential PET-MAD, 64 runs (167 atoms): 2,274 to 6,223 s each on 4 vCPUs (AMD EPYC, Intel Xeon).", "r²SCAN relaxation, 128 runs (167 atoms): 106 to 886 s each on 16 vCPUs (AMD EPYC, Intel Xeon).", "HSE06 single point, 4 runs (167 atoms): 436 to 831 s each on 16 vCPUs (AMD EPYC, Intel Xeon)."]}